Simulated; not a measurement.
{"formula": "MgAg8Ga6", "space_group": "R-3", "property": "plasma frequency and Fermi velocity", "method": {"name": "r²SCAN", "program": "The DFT code and BoltzTraP2 26.3.1", "known_error": "In our tests on 28 metals, its plasma frequencies missed the measured ones by 13% in the median and were mostly too high, most of all in the magnets Fe and FeSn, at 1.7 and 2.6 times the measured."}, "notes": ["BoltzTraP2 interpolated the bands from 2892 irreducible k-points. The sums over the Fermi surface are at 300 K, without spin–orbit coupling. The plasma frequency is Drude's, unscreened. All electrons are taken to have one mean free path λ, which isn't calculated. Correlations that make electrons heavier are left out."], "values": {"plasma_frequency_eV": 5.31, "rms_fermi_velocity_1e5_m_per_s": 8.0, "resistivity_times_mean_free_path_1e-16_ohm_m2": 14.7, "lowest_plasma_frequency_eV": 5.11, "highest_plasma_frequency_eV": 5.41, "resistivity_times_mean_free_path_along_best_axis_1e-16_ohm_m2": 14.3, "resistivity_times_mean_free_path_along_worst_axis_1e-16_ohm_m2": 15.4}, "structure": {"cell": {"a": 8.11, "c": 14.509}, "sites": [["Mg", "3a", 0, 0, 0], ["Ag", "6c", 0, 0, 0.2056], ["Ag", "18f", 0.0122, 0.3229, 0.1299], ["Ga", "18f", 0.005, 0.2016, 0.6347]], "relaxed_in": "r²SCAN", "starting_structure": "a calculated one from the Alexandria database"}, "ground_state": {"method": "r²SCAN", "program": "dft", "energy_above_hull_meV_per_atom": 94, "magnetic_order": "none"}, "notes_on_the_results": {"notes": ["The plasma frequency is 5.41 eV in the ab plane and 5.11 along c, with a root mean square of 5.31. On their own k-mesh, these sums have 0.31 states per eV and atom at the Fermi level.", "The resistivity times λ is 14.3 × 10⁻¹⁶ Ω m² in the ab plane and 15.4 along c, with a harmonic mean of 14.7."]}, "run_times": {"this_property": ["r²SCAN single point with band energies, 13 runs (15 atoms, 175 k-points): from 15 s (bands at 60 k-points) to 2.1 min (bands at 723 k-points) on 16 vCPUs (Intel Xeon), summing to 16 min.", "BoltzTraP2, band interpolation and Boltzmann transport, 5 runs (15 atoms): from 5 s (6 bands, 60 irreducible k-points) to 50 s (7 bands, 2,892 irreducible k-points) on 4 vCPUs (AMD EPYC), summing to 78 s.", "Together these used 4.3 vCPU-hours."]}}